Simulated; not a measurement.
{"formula": "ZnNiGaO4", "space_group": "C2/c", "property": "lattice thermal conductivity", "of": {"temperature_K": 600}, "method": {"name": "the phonons' Boltzmann equation with three-phonon, four-phonon and isotope scattering but none by spins, and wave-like tunnelling between branches, on forces from r²SCAN+U", "program": "The DFT code, phono3py 4.13 and FourPhonon 1.3, with our own scripts for the force constants", "known_error": "In our test of r²SCAN near 300 K on 44 crystals that are bonded in three dimensions, it lay typically 13% above single crystals' measured values and 50% above polycrystals', and one in ten was off by a factor of 2. None of those was a metal or a magnet, or held hydrogen."}, "notes": ["The conductivity is a mean over directions, for the perfect lattice as it is at 0 K, whether or not that survives to this temperature.", "The force constants were fitted to the forces in 50 randomly displaced supercells, with Born charges found by perturbation theory with PBEsol+U, on the crystal as relaxed in that, with a U of 6.2 eV on Ni.", "The forces are those of the antiferromagnetic state that was calculated, at 0 K. Heat that the spins carry is left out, and so is their scattering of phonons. That scattering would lower the lattice's part, above all where the spins are disordered. In our test at 300 K, MnF₂, MnO and MnTe, and NiO and Fe₂O₃ with a U, came out at 0.7 to 1.4 times their measured conductivities, but Cr₂O₃ at 3.4 times.", "The strongest bonds set the cubic forces' share, which says little of a loosely held atom.", "The carriers' medians are weighted by the heat that each mode carries, and that of the free path needn't be the product of the other two. These medians follow whichever modes still carry the heat, so more scattering can raise them.", "Branches are counted from the lowest at each wavevector.", "The phonons' mesh has 450 wavevectors, and a listed mode's share of the heat is that of all its equivalent wavevectors together. The modes nearest Γ also stand for the longer waves that the mesh misses, so their shares, and those of the lowest frequencies, depend on the mesh.", "Tunnelling between branches is in the conductivity, and is left out of the shares of the heat and of the medians.", "The crystal is taken as perfectly ordered, and any mixing of its elements on one kind of site, as in a solid solution, would usually lower the conductivity, and greatly if their masses differ widely.", "An element's sites are numbered in the order in which the structure lists them.", "The heat capacity and the diffusivity too are the vibrations' alone.", "Wavevectors q are in the reciprocal axes of the conventional cell.", "The remaining notes are on the crystal's structure and ground state.", "In our tests on oxides, the gap in r²SCAN with a U missed measured ones by 0.5 eV on average, and was about as often too wide as too narrow.", "r²SCAN+U can choose the wrong magnetic order, or give one to a crystal that really has none.", "With a U, an order of the d orbitals can distort a crystal far more than it really does."], "caution": "The crystal's structure or ground state is in some doubt; see the notes after the results.", "structure": {"cell": {"a": 8.136, "b": 8.109, "c": 5.897, "beta": 133.43}, "sites": [["Zn", "4e", 0, 0.38, 0.25], ["Ni", "4c", 0.25, 0.25, 0], ["Ga", "4a", 0, 0, 0], ["O", "8f", 0.0126, 0.2402, 0.9914], ["O", "8f", 0.2262, 0.0154, 0.9675]], "relaxed_in": "r²SCAN+U (U = 2.4 eV on Ni)", "starting_structure": "a calculated one from the Alexandria database"}, "values": {"conductivity_W_per_m_K": 10, "conductivity_by_axis_W_per_m_K": {"a": 11, "b": 10, "c": 11}, "principal_conductivities_W_per_m_K": [9.8, 10, 11], "isotopically_pure_conductivity_W_per_m_K": 11, "conductivity_in_100_nm_grains_W_per_m_K": 6.2, "conductivity_by_axis_within_one_100_nm_grain_W_per_m_K": {"a": 6.5, "b": 6.1, "c": 6.5}, "frequency_below_which_heat_is_carried_in_100_nm_grains_cm-1": {"50%": 92, "90%": 234}, "percent_of_heat_by_the_lowest_three_branches_in_100_nm_grains": 78, "lattice_thermal_diffusivity_mm2_per_s": 2.8, "isochoric_heat_capacity_MJ_per_m3_K": 3.79, "heat_carriers": {"median_free_path_nm": 64, "median_speed_km_per_s": 3.9, "median_lifetime_ps": 15, "percent_of_heat_capacity_that_carries_half_the_heat": 0.47}, "frequency_below_which_heat_is_carried_cm-1": {"50%": 72, "90%": 176}, "percent_of_heat_by_frequency_cm-1": {"0 to 50": 31, "50 to 100": 44, "100 to 150": 14, "150 to 200": 3, "200 to 250": 3, "250 to 300": 1, "over 300": 4}, "percent_of_heat_by_branch": {"1": 28, "2": 36, "3": 23, "4": 1, "5": 1, "6": 0, "7 to 42": 10}, "modes_that_carry_the_most_heat": [{"branch": 1, "at": "q = (1/5, 0, −1/9)", "equivalent_wavevectors": 2, "frequency_cm-1": 32, "speed_km_per_s": 4.0, "lifetime_ps": 92, "percent_of_heat": 3.5}, {"branch": 1, "at": "q = (0, 0, 1/9)", "equivalent_wavevectors": 2, "frequency_cm-1": 34, "speed_km_per_s": 3.9, "lifetime_ps": 92, "percent_of_heat": 3.5}, {"branch": 2, "at": "q = (1/5, 0, −1/9)", "equivalent_wavevectors": 2, "frequency_cm-1": 35, "speed_km_per_s": 4.2, "lifetime_ps": 73, "percent_of_heat": 3.0}, {"branch": 1, "at": "q = (0, 1/5, 0)", "equivalent_wavevectors": 2, "frequency_cm-1": 33, "speed_km_per_s": 3.9, "lifetime_ps": 81, "percent_of_heat": 3.0}, {"branch": 3, "at": "q = (1/5, 0, −1/9)", "equivalent_wavevectors": 2, "frequency_cm-1": 54, "speed_km_per_s": 6.6, "lifetime_ps": 29, "percent_of_heat": 3.0}, {"branch": 3, "at": "q = (0, 1/5, 0)", "equivalent_wavevectors": 2, "frequency_cm-1": 54, "speed_km_per_s": 6.5, "lifetime_ps": 28, "percent_of_heat": 2.8}, {"branch": 3, "at": "q = (1/5, 1/5, −1/9)", "equivalent_wavevectors": 4, "frequency_cm-1": 83, "speed_km_per_s": 6.6, "lifetime_ps": 16, "percent_of_heat": 2.8}, {"branch": 2, "at": "q = (0, 1/5, 0)", "equivalent_wavevectors": 2, "frequency_cm-1": 35, "speed_km_per_s": 4.2, "lifetime_ps": 67, "percent_of_heat": 2.8}], "heat_capacity_weighted_anharmonic_linewidth_percent_of_frequency": 2.8, "cubic_forces_at_classical_thermal_displacements_percent_of_harmonic": 22, "four_phonon_percent_of_heat_carrying_phonons_scattering": 7, "tunnelling_percent_of_conductivity": 6}, "ground_state": {"method": "r²SCAN+U", "program": "dft", "energy_above_hull_meV_per_atom": 2, "magnetic_order": "antiferromagnetic", "kind_of_order_is_decided_in_this_method": false}, "notes_on_the_results": {"notes": ["The direction of the lowest principal value lies 15° from the normal to a and b.", "The conductivity would be 7% higher without four-phonon scattering, and unchanged in the relaxation-time approximation.", "Our own correction for the longest sound waves, which phono3py's mesh samples poorly, gives 18% of the conductivity.", "The grains' walls are taken to scatter every phonon. The conductivity in grains includes 0.60 W/(m K) of tunnelling, which was calculated again with the walls' scattering added to the modes' widths. The values by axis within one grain include tunnelling.", "Tunnelling isn't calculated again for the mean values without four-phonon scattering and with one isotope of each element, but is held at 0.60 W/(m K).", "By the fitted force constants, the lowest optical mode at Γ is 149 cm⁻¹, with 62% of its kinetic energy on Ga, 22% on Ni and 11% on O (10% on O1); and the lowest mode of the waves that double the cell, at q = (1/2, 1/2, 0), is 86 cm⁻¹, with 44% of its kinetic energy on Ga, 22% on Zn, 22% on O (11% on O1 and 10% on O2) and 13% on Ni. A mode can be low because its atoms are heavy, so these shares needn't show which atom is held most loosely.", "A separate calculation of its harmonic spectrum, by frozen waves, found no imaginary mode at its own wavevectors.", "The remaining notes are on the crystal's structure and ground state.", "The crystal's relaxation began in space group Imma with 14 atoms in the primitive cell, and didn't keep that symmetry.", "The magnetic order is undecided, since the lowest states are too close to rank with confidence.", "The gap depends on the order: in r²SCAN+U and on the same k-points, another state, with a net moment of 1.0 μB per formula unit, has a gap that is 0.14 eV narrower.", "Against the structure on which the magnetic orders were first compared, the lowest one's relaxation strains the crystal by up to 3.0% and shifts atoms by up to 0.07 Å."]}, "run_times": {"this_property": ["Drawing of randomly displaced supercells: 4 s on 4 vCPUs (AMD EPYC).", "r²SCAN+U single point, 54 runs (spin-polarised): from 73 s (84 atoms, 18 k-points) to 9.9 min (140 atoms, 36 k-points) on 16 vCPUs (AMD EPYC), summing to 3.2 h.", "PBEsol+U single point, 5 runs (spin-polarised): from 14 s (28 atoms, 32 k-points) to 42 s (28 atoms, 192 k-points) on 16 vCPUs (AMD EPYC), summing to 2.1 min.", "PBEsol+U search for the lowest filling of the orbitals (28 atoms, 8 k-points, spin-polarised, light settings): 26 s on 4 vCPUs (AMD EPYC).", "PBEsol+U relaxation (28 atoms, 72 k-points, spin-polarised, 8 steps): 74 s on 16 vCPUs (AMD EPYC).", "PBEsol+U single point with band energies, 3 runs (14 atoms, 300 k-points, spin-polarised): from 16 s (bands at 30 k-points) to 34 s (bands at 455 k-points) on 16 vCPUs (AMD EPYC), summing to 67 s.", "PBEsol+U DFPT permittivity and Born charges with their ground state (14 atoms, 300 k-points, 8×8×8 k-mesh for the density and further k-points of its own for the field's response, spin-polarised): 9.0 min on 16 vCPUs (AMD EPYC).", "phono3py and FourPhonon, phonon Boltzmann transport with three-phonon scattering and randomly sampled four-phonon processes, after a fit of force constants to given forces (14 atoms, 450 three-phonon q-points): 5.7 min on 16 vCPUs (AMD EPYC).", "Together these used 56 vCPU-hours."]}}